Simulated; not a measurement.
{"formula": "KNaSe", "space_group": "Pnma", "property": "phonon spectrum", "method": {"name": "harmonic phonons by finite displacements in r²SCAN+rVV10", "program": "The DFT code for the forces and phonopy 4.13 for the interpolation, with our own scripts for the force constants and sums", "known_error": "In our tests of r²SCAN on insulators without moments, the highest optical frequency at Γ, without any longitudinal shift, was typically 1.3% from the measured one (91 crystals) and the entropy at 298 K 1.2% (62), with nine in ten within about 6 and 4%, but one soft polar mode was 30% too low."}, "notes": ["The force constants are from frozen waves at 8 distinct wavevectors, on a superlattice that is at least 9 Å across.", "The LO–TO splitting is from Born charges and ε∞ found by perturbation theory with r²SCAN.", "The optical frequencies at Γ are without the shift of the longitudinal modes.", "On a superlattice under 10 Å across the displacements may be off by 5% or more, since it has few of the long waves on which they rest.", "The sums over the modes are given whether or not the crystal survives to each temperature, and leave out anharmonicity and thermal expansion.", "An instability between the calculated wavevectors could be missed, as could a weak one to a uniform strain.", "The Debye temperature is that of a Debye spectrum with the same mean frequency, and can lie far from the usual one, which rests on the sound waves.", "The dispersion's lines are in the reciprocal axes of the conventional cell, and run from Γ up to the wave that doubles the primitive cell. A point with * is interpolated, which is least sure for the lowest branches, and can make a real mode imaginary. At ζ = 0 the longitudinal modes have their shift for that direction. On a superlattice under 10 Å across, a low mode with * can be off by half or more, as one was in our test of HfVGe.", "Wavevectors q are in the reciprocal axes of the conventional cell.", "The remaining notes are on the crystal's structure and ground state.", "The gap in r²SCAN+rVV10 is typically 20 to 30% too narrow, by our tests."], "structure": {"cell": {"a": 8.005, "b": 4.789, "c": 8.571}, "sites": [["K", "4c", 0.0108, 0.25, 0.1867], ["Na", "4c", 0.1471, 0.25, 0.5758], ["Se", "4c", 0.2801, 0.25, 0.8958]], "relaxed_in": "r²SCAN+rVV10", "starting_structure": "a measured one from the Crystallography Open Database"}, "values": {"has_imaginary_modes": false, "highest_frequency_cm-1": 218, "optical_frequencies_at_gamma_cm-1": [62, 77, 83, 84, 87, 90, 92, 99, 103, 104, 110, 110, 110, 114, 115, 116, 120, 121, 126, 133, 138, 156, 162, 174, 176, 176, 180, 180, 188, 191, 192, 197, 197], "highest_longitudinal_frequency_at_gamma_cm-1": 218, "frequencies_at_zone_boundary_cm-1": {"q = (1/2, 0, 0)": [40, 40, 49, 49, 70, 70, 83, 83, 88, 88, 98, 98, 105, 105, 108, 108, 114, 114, 118, 118, 128, 128, 139, 139, 169, 169, 179, 179, 182, 182, 189, 189, 189, 189, 204, 204], "q = (0, 0, 1/2)": [42, 42, 49, 49, 70, 70, 88, 88, 93, 93, 102, 102, 102, 102, 111, 111, 116, 116, 117, 117, 123, 123, 144, 144, 161, 161, 167, 167, 178, 178, 189, 189, 193, 193, 212, 212], "q = (1/2, 0, 1/2)": [52, 52, 60, 60, 67, 67, 75, 75, 99, 99, 100, 100, 106, 106, 108, 108, 112, 112, 115, 115, 123, 123, 134, 134, 167, 167, 170, 170, 179, 179, 188, 188, 200, 200, 206, 206], "q = (0, 1/2, 1/2)": [64, 64, 73, 73, 90, 90, 92, 92, 93, 93, 94, 94, 106, 106, 111, 111, 116, 116, 118, 118, 129, 129, 131, 131, 159, 159, 161, 161, 181, 181, 187, 187, 197, 197, 204, 204], "q = (1/2, 1/2, 0)": [66, 66, 66, 66, 88, 88, 88, 88, 98, 98, 98, 98, 111, 111, 111, 111, 119, 119, 119, 119, 124, 124, 124, 124, 160, 160, 160, 160, 184, 184, 184, 184, 203, 203, 203, 203], "q = (0, 1/2, 0)": [72, 72, 79, 79, 80, 80, 87, 87, 99, 99, 103, 103, 106, 106, 111, 111, 112, 112, 117, 117, 127, 127, 130, 130, 156, 156, 162, 162, 186, 186, 186, 186, 198, 198, 200, 200], "q = (1/2, 1/2, 1/2)": [73, 73, 73, 73, 82, 82, 82, 82, 91, 91, 91, 91, 106, 106, 106, 106, 123, 123, 123, 123, 129, 129, 129, 129, 161, 161, 161, 161, 183, 183, 183, 183, 203, 203, 203, 203]}, "dispersion_cm-1": {"(ζ, 0, 0)": {"ζ = 0": [0, 0, 0, 62, 77, 83, 84, 87, 90, 92, 99, 103, 104, 110, 110, 110, 113, 116, 119, 120, 121, 133, 138, 139, 162, 174, 176, 176, 180, 180, 188, 189, 191, 192, 197, 206], "ζ = 1/4*": [23, 26, 38, 57, 68, 76, 83, 84, 90, 95, 100, 104, 104, 105, 107, 109, 113, 115, 118, 120, 126, 127, 138, 139, 165, 172, 177, 180, 180, 181, 188, 190, 190, 190, 200, 206], "ζ = 1/2": [40, 40, 49, 49, 70, 70, 83, 83, 88, 88, 98, 98, 105, 105, 108, 108, 114, 114, 118, 118, 128, 128, 139, 139, 169, 169, 179, 179, 182, 182, 189, 189, 189, 189, 204, 204]}, "(0, ζ, 0)": {"ζ = 0": [0, 0, 0, 62, 77, 83, 84, 87, 90, 92, 99, 103, 104, 110, 110, 110, 113, 115, 116, 121, 126, 133, 138, 140, 156, 162, 174, 176, 176, 180, 188, 191, 192, 197, 197, 217], "ζ = 1/4*": [43, 46, 59, 76, 82, 83, 85, 96, 96, 96, 100, 102, 104, 104, 108, 109, 113, 114, 115, 116, 127, 130, 133, 135, 158, 162, 164, 166, 184, 186, 188, 189, 193, 194, 199, 211], "ζ = 1/2": [72, 72, 79, 79, 80, 80, 87, 87, 99, 99, 103, 103, 106, 106, 111, 111, 112, 112, 117, 117, 127, 127, 130, 130, 156, 156, 162, 162, 186, 186, 186, 186, 198, 198, 200, 200]}, "(0, 0, ζ)": {"ζ = 0": [0, 0, 0, 62, 77, 83, 85, 87, 90, 92, 99, 103, 104, 110, 110, 113, 115, 116, 120, 121, 123, 126, 138, 147, 156, 162, 174, 176, 180, 180, 182, 188, 191, 197, 197, 218], "ζ = 1/4*": [22, 26, 34, 68, 68, 74, 85, 87, 91, 98, 100, 103, 107, 107, 110, 110, 112, 115, 119, 119, 123, 127, 140, 146, 157, 163, 170, 172, 177, 179, 188, 189, 190, 193, 204, 216], "ζ = 1/2": [42, 42, 49, 49, 70, 70, 88, 88, 93, 93, 102, 102, 102, 102, 111, 111, 116, 116, 117, 117, 123, 123, 144, 144, 161, 161, 167, 167, 178, 178, 189, 189, 193, 193, 212, 212]}}, "density_of_states": {"bin_width_cm-1": 20, "percent_of_modes": [0, 1, 4, 9, 16, 23, 13, 3, 9, 15, 6]}, "mean_frequency_cm-1": 127, "mean_frequency_by_element_cm-1": {"K": 112, "Na": 165, "Se": 103}, "debye_temperature_of_the_mean_frequency_K": 243, "widest_gap_cm-1": 9, "branch_groups": [{"branches": 24, "range_cm-1": [0, 147], "kinetic_energy_percent": {"Se": 45, "K": 45, "Na": 10}}, {"branches": 12, "range_cm-1": [156, 218], "kinetic_energy_percent": {"Na": 79, "K": 10, "Se": 10}}], "zero_point_energy_meV_per_atom": 23.6, "vibrational_free_energy_meV_per_atom": {"50 K": 23, "100 K": 18, "200 K": -7, "298 K": -42, "600 K": -195, "1000 K": -459}, "vibrational_entropy_J_per_K_mol_atoms": {"50 K": 5.0, "100 K": 15.2, "200 K": 30.0, "298 K": 39.5, "600 K": 56.6, "1000 K": 69.3}, "isochoric_heat_capacity_J_per_K_mol_atoms": {"50 K": 10.2, "100 K": 18.8, "200 K": 23.1, "298 K": 24.1, "600 K": 24.7, "1000 K": 24.9}, "isochoric_specific_heat_at_298_K_J_per_g_K": 0.512, "mean_on_site_force_constant_N_per_m": {"K": 31, "Na": 39, "Se": 56}, "rms_displacement_along_one_axis_at_298_K_Å": {"K": 0.146, "Na": 0.14, "Se": 0.121}, "rms_displacement_along_one_axis_at_0_K_Å": {"K": 0.065, "Na": 0.071, "Se": 0.049}, "rms_displacement_by_axis_at_298_K_Å": {"K": {"a": 0.141, "b": 0.143, "c": 0.155}, "Na": {"a": 0.147, "b": 0.135, "c": 0.138}, "Se": {"a": 0.121, "b": 0.115, "c": 0.126}}}, "ground_state": {"method": "r²SCAN+rVV10", "program": "dft", "energy_above_hull_meV_per_atom": 0, "magnetic_order": "none"}, "notes_on_the_results": {"notes": ["The zone's boundary is listed only where a wave doubles the cell. The softest mode there has 58% of its kinetic energy on Se, 28% on K and 13% on Na, and moves the atoms mostly along c."]}, "run_times": {"this_property": ["r²SCAN+rVV10 single point (12 atoms, 64 k-points): 21 s on 4 vCPUs (AMD EPYC).", "r²SCAN+rVV10 single point, 50 runs: from 8 s (12 atoms, 64 k-points) to 24 s (24 atoms, 32 k-points) on 16 vCPUs (AMD EPYC), summing to 13 min.", "r²SCAN DFPT permittivity and Born charges with their ground state (12 atoms, 54 k-points, further k-points of its own for the field's response): 22 s on 16 vCPUs (AMD EPYC).", "phonopy, phonon spectrum and thermal properties from given force constants (12 atoms): 2 s on 4 vCPUs (AMD EPYC).", "phonopy, phonon density of states from given force constants (12 atoms): 2 s on 4 vCPUs (AMD EPYC).", "phonopy, phonon dispersion from given force constants (12 atoms): 1 s on 4 vCPUs (AMD EPYC).", "Together these used 3.7 vCPU-hours."]}}